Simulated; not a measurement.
{"formula": "BaRu2Xe5F22", "space_group": "Fmmm", "property": "electric field gradients and quadrupole couplings", "method": {"name": "r²SCAN", "program": "dft", "known_error": "In our tests on 74 crystals, none a known magnet or with a U, 83 quadrupole couplings lay typically 10% from the measured ones, but small ones can be far off, and in four salts with nearly degenerate d orbitals Fe's Mössbauer splittings were mostly 1.6 to 3 times too large."}, "notes": ["The gradients are for atoms at rest. Vzz is the tensor's principal value of largest size. A coupling is the size of eQVzz/h, for the isotope's tabulated quadrupole moment Q (Stone, IAEA, INDC(NDS)-0833, 2021). A site's number counts its element's sites in the structure's order.", "Spin–orbit coupling is left out, which can move the gradients at and beside Xe. In our tests it moved some heavy elements' by next to nothing, and Bi's in Bi₂Se₃ by over half.", "The gradients are those of the magnetic state, whose order, uneven filling of the orbitals or slight distortion can give a site a gradient or an asymmetry that the structure's symmetry forbids. Where it makes a site's atoms differ, the largest is given. An NQR line leaves out the hyperfine field of that order, which would split it.", "The remaining notes are on the crystal's structure and ground state.", "The magnetic orders were compared without spin–orbit coupling, which is strong on Ru, and can change which is lowest.", "r²SCAN can choose the wrong magnetic order, or give one to a crystal that really has none."], "caution": "The crystal's structure or ground state is in some doubt; see the notes after the results.", "values": {"sites": {"Ba": {"Vzz_1e21_V_per_m2": 4.2, "asymmetry": 0.79, "Vzz_axis": "along b", "isotope": "137Ba", "quadrupole_coupling_size_MHz": 24.0, "highest_NQR_line_MHz": 13.2}, "Ru": {"Vzz_1e21_V_per_m2": 2.92, "asymmetry": 0.02, "isotope": "101Ru", "quadrupole_coupling_size_MHz": 32.5, "highest_NQR_line_MHz": 9.75}, "Xe1": {"Vzz_1e21_V_per_m2": 238, "asymmetry": 0.01, "isotope": "131Xe", "quadrupole_coupling_size_MHz": 656, "highest_NQR_line_MHz": 328}, "Xe2": {"Vzz_1e21_V_per_m2": 248, "asymmetry": 0.01, "isotope": "131Xe", "quadrupole_coupling_size_MHz": 684, "highest_NQR_line_MHz": 342}, "Xe3": {"Vzz_1e21_V_per_m2": 251, "asymmetry": 0.02, "isotope": "131Xe", "quadrupole_coupling_size_MHz": 692, "highest_NQR_line_MHz": 346}, "F1": {"Vzz_1e21_V_per_m2": 23.5, "asymmetry": 0.01}, "F2": {"Vzz_1e21_V_per_m2": 24.2, "asymmetry": 0.02}, "F3": {"Vzz_1e21_V_per_m2": 14.6, "asymmetry": 0.01}, "F4": {"Vzz_1e21_V_per_m2": 24.0, "asymmetry": 0.05}, "F5": {"Vzz_1e21_V_per_m2": 13.7, "asymmetry": 0.03}}}, "structure": {"cell": {"a": 12.15, "b": 13.731, "c": 13.65}, "sites": [["Ba", "4a", 0, 0, 0], ["Ru", "8d", 0.25, 0, 0.25], ["Xe", "4b", 0, 0, 0.5], ["Xe", "8c", 0, 0.25, 0.25], ["Xe", "8e", 0.25, 0.25, 0], ["F", "8h", 0, 0.3539, 0], ["F", "16m", 0, 0.1784, 0.121], ["F", "16n", 0.1232, 0, 0.1717], ["F", "16o", 0.1857, 0.1149, 0], ["F", "32p", 0.1862, 0.0961, 0.3279]], "relaxed_in": "r²SCAN", "starting_structure": "a calculated one from the Materials Project"}, "ground_state": {"method": "r²SCAN", "program": "dft", "energy_above_hull_meV_per_atom": 0, "magnetic_order": "ferromagnetic", "kind_of_order_is_decided_in_this_method": false}, "notes_on_the_results": {"notes": ["The remaining notes are on the crystal's structure and ground state.", "The magnetic order is undecided, since the lowest states are too close to rank with confidence.", "The gap depends on the order: in r²SCAN and on the same k-points, another state, with opposed spins and no net moment, has a gap that is 0.06 eV wider.", "Without a U, the gap in r²SCAN of a compound with moments on an open d shell can be several times too narrow."]}, "run_times": {"this_property": ["r²SCAN single point with electric field gradients (30 atoms, 4×4×4 k-mesh, spin-polarised): 38 s on 16 vCPUs (AMD EPYC)."]}}